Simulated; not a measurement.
{"material": "amorphous Ti₀.₈Hf₀.₂O₂ on monolayer WS₂", "family": "amorphous insulators on monolayer channels", "design": {"channel": "WS2", "host": "Ti", "guest": "Hf", "share": 0.2, "nitrogen": 0}, "what": "one cell of amorphous Ti₀.₈Hf₀.₂O₂", "formula": "Hf7Ti28O70", "method": "Quenched from the melt with the learned potential PET-MAD, which also gave the vibrations, and relaxed with its cell in r²SCAN (our DFT code). The gap with vibrations is from one snapshot, so its difference from the gap at rest is noisy. A gap is at Γ. It passes over one filled level for every 20 anions, and up to as many empty ones that are spread over fewer than ten atoms. The number of empty levels that are passed over is 0 in r²SCAN, 0 in HSE06, and in dielectric-dependent PBE0 0 at rest and 4 in the snapshot. So those four gaps may not all end on the same level. With no empty level passed over in each, and the same filled ones, the gaps would be 3.42, 4.64, 5.07 and 4.57 eV. Our DFT code is version 0.2.0, and VASP is version 6.6.1, in our patched build r10. PET-MAD gives forces in two ways, as the gradient of its energy and by a quicker direct prediction, which needn't agree with it. This cell was quenched with the gradient, and the glasses in the method's own check against measurements with the direct forces. The optical permittivity is from r²SCAN in VASP.", "check_against_measurements": {"summary": "This method failed its check, against 20 barriers for holes by photoemission on MoS₂ and WS₂ of one or more layers. A change of insulator was 1.31 eV off (root mean square), where 0.5 was allowed and predicting no change gives 1.28. The values were 1.0 eV off, and the worst, one each of TiO₂ and ZnO, 2.5 eV. Three changes of channel on silica were 0.95 eV off, against 0.57. Six conduction edges by internal photoemission were from 0.4 eV too low to 1.4 eV too high. These figures are from before hydrogen was tethered to the anions in the melt. The channel's gap, which the barrier for electrons subtracts, is unchecked, as are the density, the permittivity and the bonds.", "properties": {}}, "caveats": ["By our own rule, a cell is partly crystallised if its cations' strongest Bragg peak is over half a perfect crystal's. Glassy ones have 0.15 to 0.4 of it, and some lie between.", "The hybrid's gaps of these glasses can miss those of real films by about 2 eV either way. Silica's is 9.9 eV against a measured 8.9 (Afanas'ev and Stesmans, 2000)."], "quench_ps": 14.4, "partly_crystallised": false, "density_g_cm3": 4.524, "optical_permittivity_zz": 4.623, "gap_ev": {"r2scan": 3.422, "hse06": 4.635, "dielectric_dependent_pbe0": 5.074, "dielectric_dependent_pbe0_with_vibrations": 4.978}, "cations": {"Hf": {"anions_around": 6.143, "median_bond_angstrom": 2.107}, "Ti": {"anions_around": 5.571, "median_bond_angstrom": 1.921}}, "largest_force_left_ev_angstrom": 0.042, "structure_from_learned_potential": {"lattice_angstrom": [[11.112, 0.0, 0.0], [0.0, 11.112, 0.0], [0.0, 0.0, 11.112]], "sites_fractional": [["Hf", 0.1488, 0.1106, 0.7632], ["O", 0.9159, 0.8916, 0.4344], ["O", 0.1197, 0.9835, 0.8892], ["Ti", 0.1993, 0.422, 0.1283], ["O", 0.9656, 0.5124, 0.0041], ["O", 0.0971, 0.8525, 0.2848], ["O", 0.5437, 0.0576, 0.4443], ["O", 0.4469, 0.3825, 0.5441], ["O", 0.5427, 0.5714, 0.6496], ["O", 0.3213, 0.6272, 0.631], ["O", 0.8497, 0.7415, 0.1047], ["O", 0.5192, 0.1548, 0.6467], ["O", 0.9384, 0.6615, 0.3512], ["O", 0.2745, 0.255, 0.2019], ["Ti", 0.986, 0.9758, 0.3011], ["Hf", 0.4476, 0.2517, 0.1271], ["Ti", 0.4823, 0.7262, 0.6196], ["O", 0.1798, 0.313, 0.6847], ["Hf", 0.4341, 0.0935, 0.8172], ["Ti", 0.6645, 0.3621, 0.2763], ["O", 0.3473, 0.2125, 0.4515], ["Ti", 0.6072, 0.0048, 0.6133], ["Ti", 0.3022, 0.6362, 0.8003], ["O", 0.5622, 0.858, 0.5407], ["O", 0.9579, 0.1162, 0.7105], ["O", 0.6479, 0.3181, 0.456], ["O", 0.9288, 0.1089, 0.4353], ["Ti", 0.2319, 0.1557, 0.3259], ["O", 0.1685, 0.3971, 0.9822], ["O", 0.214, 0.8063, 0.7671], ["O", 0.6189, 0.4283, 0.873], ["O", 0.14, 0.5526, 0.8146], ["Ti", 0.881, 0.4677, 0.6239], ["Ti", 0.6657, 0.5647, 0.7711], ["O", 0.138, 0.7504, 0.5185], ["Ti", 0.1007, 0.3804, 0.817], ["O", 0.5063, 0.6297, 0.1474], ["O", 0.2197, 0.5043, 0.4459], ["O", 0.6104, 0.5064, 0.3453], ["Ti", 0.2753, 0.6546, 0.4651], ["Hf", 0.5084, 0.517, 0.0073], ["O", 0.7611, 0.029, 0.6018], ["Hf", 0.2615, 0.3553, 0.5304], ["Ti", 0.2228, 0.8848, 0.6262], ["Ti", 0.5345, 0.6779, 0.2959], ["Ti", 0.6684, 0.2856, 0.9332], ["O", 0.2507, 0.6955, 0.9511], ["Ti", 0.0811, 0.6302, 0.9622], ["O", 0.8301, 0.2945, 0.9977], ["O", 0.3724, 0.4234, 0.0974], ["Ti", 0.5134, 0.2204, 0.4821], ["Ti", 0.4477, 0.9214, 0.1017], ["Ti", 0.439, 0.9288, 0.4079], ["Ti", 0.9235, 0.0116, 0.5772], ["O", 0.1067, 0.9986, 0.6], ["O", 0.5731, 0.9618, 0.773], ["O", 0.4482, 0.0707, 0.1478], ["O", 0.8117, 0.2894, 0.2599], ["O", 0.2924, 0.8568, 0.1137], ["O", 0.5793, 0.8733, 0.0158], ["O", 0.3936, 0.5252, 0.8687], ["O", 0.954, 0.3844, 0.7479], ["O", 0.3082, 0.0147, 0.6962], ["O", 0.8812, 0.0463, 0.942], ["O", 0.5223, 0.1981, 0.9544], ["O", 0.7314, 0.2077, 0.8109], ["O", 0.8247, 0.57, 0.7899], ["O", 0.978, 0.7326, 0.8744], ["Ti", 0.8924, 0.1762, 0.8585], ["O", 0.086, 0.8025, 0.0462], ["O", 0.9271, 0.3871, 0.4893], ["O", 0.6846, 0.7318, 0.7124], ["O", 0.2924, 0.6989, 0.3066], ["O", 0.3716, 0.9583, 0.9351], ["O", 0.0562, 0.2292, 0.8817], ["O", 0.5277, 0.2589, 0.2876], ["O", 0.4655, 0.6351, 0.4508], ["O", 0.1414, 0.2684, 0.4253], ["O", 0.6075, 0.6489, 0.9148], ["O", 0.7821, 0.8388, 0.8774], ["O", 0.6014, 0.3666, 0.1017], ["O", 0.9046, 0.9634, 0.1691], ["O", 0.1528, 0.5884, 0.135], ["Ti", 0.2263, 0.869, 0.9375], ["Ti", 0.9001, 0.4039, 0.1056], ["O", 0.925, 0.8468, 0.6467], ["O", 0.448, 0.7559, 0.7749], ["O", 0.3077, 0.0076, 0.3572], ["O", 0.9181, 0.629, 0.5978], ["Ti", 0.6154, 0.8161, 0.8668], ["O", 0.0356, 0.3645, 0.2013], ["Ti", 0.5787, 0.4761, 0.5118], ["Ti", 0.1866, 0.7548, 0.1927], ["Ti", 0.9751, 0.7448, 0.4884], ["Hf", 0.9181, 0.8765, 0.0046], ["O", 0.3501, 0.8302, 0.524], ["O", 0.7901, 0.5023, 0.1843], ["O", 0.0826, 0.1137, 0.2703], ["O", 0.486, 0.8496, 0.2716], ["Hf", 0.9673, 0.2696, 0.3609], ["O", 0.7168, 0.4595, 0.6199], ["O", 0.2922, 0.188, 0.8465], ["Ti", 0.8197, 0.6606, 0.236], ["Ti", 0.858, 0.7373, 0.7517], ["O", 0.6881, 0.7248, 0.3076]]}, "structure_after_r2scan": {"lattice_angstrom": [[11.337, 0.071, 0.05], [0.071, 11.19, 0.05], [0.05, 0.05, 10.734]], "sites_fractional": [["Hf", 0.1456, 0.1155, 0.7662], ["O", 0.9145, 0.8944, 0.4293], ["O", 0.1075, 0.9818, 0.8926], ["Ti", 0.2048, 0.4178, 0.1326], ["O", 0.9862, 0.4895, 0.9764], ["O", 0.0958, 0.8493, 0.2893], ["O", 0.54, 0.0586, 0.4462], ["O", 0.4431, 0.3842, 0.5432], ["O", 0.5393, 0.5686, 0.6558], ["O", 0.3258, 0.6238, 0.6333], ["O", 0.8637, 0.7498, 0.1002], ["O", 0.517, 0.1531, 0.6529], ["O", 0.9453, 0.6618, 0.3468], ["O", 0.2758, 0.2541, 0.2067], ["Ti", 0.9917, 0.9792, 0.2967], ["Hf", 0.4455, 0.2497, 0.1293], ["Ti", 0.4834, 0.7253, 0.6207], ["O", 0.1777, 0.3145, 0.6969], ["Hf", 0.4278, 0.0906, 0.819], ["Ti", 0.6622, 0.3526, 0.2822], ["O", 0.3441, 0.2124, 0.4613], ["Ti", 0.6085, 0.0053, 0.6142], ["Ti", 0.3065, 0.6356, 0.8059], ["O", 0.5587, 0.8601, 0.5417], ["O", 0.9602, 0.1269, 0.7014], ["O", 0.6434, 0.3162, 0.4629], ["O", 0.9282, 0.1095, 0.4301], ["Ti", 0.2311, 0.1538, 0.3341], ["O", 0.1879, 0.3819, 0.983], ["O", 0.2164, 0.8097, 0.767], ["O", 0.617, 0.4283, 0.8705], ["O", 0.1492, 0.5531, 0.8154], ["Ti", 0.8801, 0.474, 0.6195], ["Ti", 0.6674, 0.566, 0.7711], ["O", 0.1404, 0.7487, 0.5203], ["Ti", 0.0879, 0.3855, 0.8308], ["O", 0.504, 0.6345, 0.1465], ["O", 0.2195, 0.5027, 0.4471], ["O", 0.6162, 0.503, 0.3391], ["Ti", 0.273, 0.6523, 0.4678], ["Hf", 0.5105, 0.5142, 0.0129], ["O", 0.7605, 0.027, 0.6033], ["Hf", 0.259, 0.3552, 0.5377], ["Ti", 0.2234, 0.8902, 0.6221], ["Ti", 0.5441, 0.6805, 0.2957], ["Ti", 0.6645, 0.2845, 0.929], ["O", 0.2502, 0.6981, 0.9573], ["Ti", 0.0824, 0.6311, 0.9583], ["O", 0.8236, 0.2948, 0.9942], ["O", 0.3762, 0.4247, 0.1104], ["Ti", 0.5077, 0.2215, 0.4851], ["Ti", 0.439, 0.9207, 0.1037], ["Ti", 0.4387, 0.9299, 0.4132], ["Ti", 0.922, 0.0127, 0.5768], ["O", 0.1028, 0.9975, 0.5989], ["O", 0.5699, 0.9592, 0.7771], ["O", 0.4397, 0.0691, 0.1521], ["O", 0.8129, 0.2952, 0.2605], ["O", 0.2846, 0.8611, 0.1195], ["O", 0.5729, 0.8706, 0.0218], ["O", 0.3951, 0.5242, 0.8759], ["O", 0.9506, 0.3855, 0.7434], ["O", 0.3037, 0.0205, 0.6908], ["O", 0.8714, 0.0498, 0.9276], ["O", 0.5202, 0.1986, 0.9519], ["O", 0.7306, 0.217, 0.7985], ["O", 0.8238, 0.5708, 0.7924], ["O", 0.9789, 0.7307, 0.8674], ["Ti", 0.8873, 0.1837, 0.8495], ["O", 0.0863, 0.8007, 0.0438], ["O", 0.9275, 0.3936, 0.4826], ["O", 0.6834, 0.7307, 0.7085], ["O", 0.2892, 0.6942, 0.3043], ["O", 0.368, 0.953, 0.9351], ["O", 0.048, 0.2312, 0.8888], ["O", 0.5259, 0.2514, 0.293], ["O", 0.4715, 0.6319, 0.4496], ["O", 0.1394, 0.2673, 0.4331], ["O", 0.6096, 0.6471, 0.919], ["O", 0.7819, 0.837, 0.8787], ["O", 0.6003, 0.3632, 0.1053], ["O", 0.9163, 0.9721, 0.1578], ["O", 0.145, 0.5833, 0.1315], ["Ti", 0.2221, 0.8703, 0.94], ["Ti", 0.9051, 0.4008, 0.0953], ["O", 0.9242, 0.8496, 0.6467], ["O", 0.4482, 0.7542, 0.7798], ["O", 0.3028, 0.0064, 0.3732], ["O", 0.9204, 0.6343, 0.5954], ["Ti", 0.6184, 0.8144, 0.8714], ["O", 0.0361, 0.36, 0.1966], ["Ti", 0.5743, 0.4772, 0.5121], ["Ti", 0.1832, 0.7505, 0.1922], ["Ti", 0.9806, 0.7499, 0.4828], ["Hf", 0.9273, 0.8856, 0.991], ["O", 0.3522, 0.8237, 0.5253], ["O", 0.808, 0.5111, 0.1635], ["O", 0.0889, 0.1134, 0.2696], ["O", 0.483, 0.8469, 0.2747], ["Hf", 0.9703, 0.2711, 0.3585], ["O", 0.719, 0.4715, 0.6106], ["O", 0.2852, 0.1756, 0.8617], ["Ti", 0.8284, 0.6633, 0.2293], ["Ti", 0.8556, 0.7356, 0.7484], ["O", 0.695, 0.7235, 0.3026]]}, "run_times": ["r²SCAN and HSE06 on the channel in our DFT code, 2 runs (3 to 12 atoms): 22 to 28 s each on 16 vCPUs (AMD EPYC, Intel Xeon).", "melt and quench of the film with PET-MAD, 16 runs (132 atoms): 1,575 to 3,360 s each on 4 vCPUs (AMD EPYC).", "relaxation of the sheet on the film with PET-MAD and D3, 16 runs (168 atoms): 406 to 713 s each on 4 vCPUs (AMD EPYC).", "r²SCAN+rVV10 relaxation of the stack in our DFT code, 16 runs (168 atoms): 66 to 275 s each on 16 vCPUs (AMD EPYC, Intel Xeon).", "melt, quench and vibrations of the glass with PET-MAD, on its energy's gradient, 6 runs (105 atoms): 3,963 to 4,126 s each on 4 vCPUs (AMD EPYC).", "r²SCAN relaxation of the glass in our DFT code, 6 runs (105 atoms): 159 to 551 s each on 16 vCPUs (AMD EPYC, Intel Xeon).", "levels of the glass in our DFT code, once with HSE06 and twice with dielectric-dependent PBE0, 6 runs (105 atoms): 315 to 553 s each on 16 vCPUs (AMD EPYC, Intel Xeon)."]}